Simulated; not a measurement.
{"formula": "AuZnIn", "space_group": "F-43m", "property": "Bader charges", "method": {"name": "r²SCAN, with Bader's analysis of the density", "program": "our DFT code", "known_error": "In our tests on over 100 crystals, our DFT code's and VASP's mean charges of an element differed by 0.01 e in the median, and by about 0.3 e at most, in perchlorates, where our DFT code's match a calculation with all the electrons."}, "notes": ["A Bader charge is not an oxidation state: in a salt it's usually smaller, and in an alloy it also counts how the atoms share the space.", "Our own script averages the atoms' charges, and gives any maximum of the density on a bond between two like atoms of a non-metal or metalloid to those atoms.", "Electrons between the atoms, as in an electride, count as an atom's unless the density has a maximum there.", "The values leave out spin–orbit coupling."], "structure": {"cell": {"a": 6.301}, "sites": [["Au", "4a", 0, 0, 0], ["Zn", "4c", 0.25, 0.25, 0.25], ["In", "4d", 0.75, 0.75, 0.75]], "relaxed_in": "r²SCAN", "starting_structure": "a calculated one from the Open Quantum Materials Database"}, "values": {"mean_charges_e": {"Au": -1.09, "Zn": 0.42, "In": 0.67}, "mean_basin_volumes_Å3": {"Au": 25.7, "Zn": 16.2, "In": 20.6}}, "ground_state": {"method": "r²SCAN", "program": "our DFT code", "energy_above_hull_meV_per_atom": 28, "magnetic_order": "none"}, "run_times": {"this_property": ["Our DFT code, r²SCAN single point with Bader charges (3 atoms, 15×15×15 k-mesh): 11 s on 4 vCPUs (AMD EPYC)."]}}